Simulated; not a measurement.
{"formula": "PtIn5", "space_group": "I4/mcm", "property": "plasma frequency and Fermi velocity", "method": {"name": "r²SCAN", "program": "The DFT code and BoltzTraP2 26.3.1", "known_error": "In our tests on 28 metals, its plasma frequencies missed the measured ones by 13% in the median and were mostly too high, most of all in the magnets Fe and FeSn, at 1.7 and 2.6 times the measured."}, "notes": ["BoltzTraP2 interpolated the bands from 4732 irreducible k-points. The sums over the Fermi surface are at 300 K, without spin–orbit coupling. The plasma frequency is Drude's, unscreened. All electrons are taken to have one mean free path λ, which isn't calculated. Correlations that make electrons heavier are left out."], "structure": {"cell": {"a": 7.097, "c": 11.021}, "sites": [["Pt", "4a", 0, 0, 0.25], ["In", "4c", 0, 0, 0], ["In", "16l", 0.1501, 0.6501, 0.1423]], "relaxed_in": "r²SCAN", "starting_structure": "a calculated one from the Alexandria database"}, "values": {"plasma_frequency_eV": 4.31, "rms_fermi_velocity_1e5_m_per_s": 9.51, "resistivity_times_mean_free_path_1e-16_ohm_m2": 26.7, "lowest_plasma_frequency_eV": 3.31, "highest_plasma_frequency_eV": 5.83, "resistivity_times_mean_free_path_along_best_axis_1e-16_ohm_m2": 16.0, "resistivity_times_mean_free_path_along_worst_axis_1e-16_ohm_m2": 39.9}, "ground_state": {"method": "r²SCAN", "program": "dft", "energy_above_hull_meV_per_atom": 39, "magnetic_order": "none"}, "notes_on_the_results": {"notes": ["The plasma frequency is 3.31 eV in the ab plane and 5.83 along c, with a root mean square of 4.31. On their own k-mesh, these sums have 0.18 states per eV and atom at the Fermi level.", "The resistivity times λ is 39.9 × 10⁻¹⁶ Ω m² in the ab plane and 16.0 along c, with a harmonic mean of 26.7.", "The remaining notes are on the crystal's structure and ground state.", "The crystal's relaxation began in space group C2/m with 12 atoms in the primitive cell, and ended within 0.03 Å of the higher symmetry of space group I4/mcm."]}, "run_times": {"this_property": ["r²SCAN single point with band energies, 11 runs (12 atoms, 168 k-points): from 13 s (bands at 93 k-points) to 92 s (bands at 1,577 k-points) on 16 vCPUs (AMD EPYC), summing to 9.1 min.", "BoltzTraP2, band interpolation and Boltzmann transport, 4 runs (12 atoms, 5 bands): from 7 s (93 irreducible k-points) to 16 s (1,630 irreducible k-points) on 4 vCPUs (AMD EPYC), summing to 40 s.", "BoltzTraP2, band interpolation and Boltzmann transport (12 atoms, 5 bands, 4,732 irreducible k-points): 46 s on 32 vCPUs (AMD EPYC).", "Together these used 2.9 vCPU-hours."]}}